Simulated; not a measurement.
{"formula": "BaSr3Au2", "space_group": "C2/m", "property": "magnetic ground state among collinear orders", "method": {"name": "r²SCAN", "program": "dft", "known_error": "On metals with no moment on V to Ni or in an f shell in our tests, it told rightly whether a magnet has a net moment or is an antiferromagnet in 4 of 7, gave moments to 7 of 18 that have no magnetic order, and made weak magnets' moments several times too large. Its competing phases and elements may have used any of our builds. Put on one zero, their energies agreed within 0.13 meV per atom in nine of ten, but about one magnetic run in fifty ended in another state."}, "notes": ["The values with spin–orbit coupling rest on a further run, with no atom moved and the spins started along c. All the others leave it out."], "caution": "Some of these results are doubtful; see the notes after them.", "structure": {"cell": {"a": 21.21, "b": 4.298, "c": 11.544, "beta": 114.91}, "sites": [["Ba", "4i", 0.1138, 0, 0.143], ["Sr", "4i", 0.0109, 0, 0.679], ["Sr", "4i", 0.327, 0, 0.1044], ["Sr", "4i", 0.3222, 0, 0.4418], ["Au", "4i", 0.2462, 0, 0.7908], ["Au", "4i", 0.4805, 0, 0.1099]], "relaxed_in": "r²SCAN", "starting_structure": "a calculated one from the Alexandria database"}, "values": {"magnetic_order": "ferromagnetic", "kind_of_order_is_decided_in_this_method": false, "net_moment_μB_per_formula_unit": 0.2, "magnetisation_T": 0.01, "spin_polarisation_at_fermi_level_percent": -9, "with_spin_orbit": {"net_spin_moment_μB_per_formula_unit": 0.1}, "without_it_on_the_same_k_points": {"net_spin_moment_μB_per_formula_unit": 0.06}, "list_of_orders": [{"order": "parallel spins", "energy_meV_per_magnetic_atom": -23}, {"order": "no moments", "energy_meV_per_magnetic_atom": 0}]}, "ground_state": {"method": "r²SCAN", "program": "dft", "energy_above_hull_meV_per_atom": 52}, "notes_on_the_results": {"notes": ["By their coarse meshes of k-points, the list's energies can be several meV off.", "The polarisation is averaged over about 0.1 eV, and is negative since it favours the minority spin.", "The magnetic order is undecided, since no order with opposed spins was tried. The values are for parallel spins. The moment lies between the atoms. DFT often gives a metal weak moments that the real one lacks, so this one's may not be real.", "This is the lowest state found from two collinear starts. The list's distances and energies, per magnetic atom, are from rougher runs with fewer k-points, on the structure relaxed from parallel spins. With the two compared states relaxed and with the full k-points, the best other state lies 27 meV per magnetic atom higher. Most of the moment lies outside the spheres of the atoms that count as magnetic, so these energies aren't couplings between those atoms' spins. The atoms that count as magnetic here are 1/3 of the Sr.", "Its states at the Fermi level have no value with spin–orbit coupling, since the ground state and the further runs with it and without it don't all have the same net moment, which may or may not be the coupling's doing."]}}